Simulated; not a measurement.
{"material": "Ta₃Sn on ZnS(110)", "family": "metallic compounds on III–V and II–VI semiconductors", "design": {"semiconductor": "ZnS", "face": "(110)", "contact": "Ta3Sn"}, "name": "Ta₃Sn on ZnS(110)", "semiconductor": "ZnS", "semiconductor_face": "(110)", "contact": "Ta3Sn", "contact_structure": "relaxed from COD 4123983", "contact_space_group": "Pm-3n", "spin": "none, so any magnetic order is left out", "terminating_element": null, "segregated_element": null, "method": "Periodic cells of alternating semiconductor and contact, each with two interfaces and its own orientation of the contact, which takes the strain. The learned potential PET-MAD chose each cell's endings and arrangement. Our DFT code then relaxed all but the semiconductor's middle in r²SCAN (PAW, 480 eV). A barrier joins r²SCAN's Fermi level to the bulk's HSE06 band edges through the electrostatic potential in that middle, with spin–orbit coupling in the valence edge. It and the interface energy are means of the cell's two interfaces. The interface energy is against the bulk semiconductor and the strained contact, whose strain energy is the learned potential's, at the chemical potentials given, which are in the middle of any range that is left free, and against the pure element for any added atoms. That with no reservoir has each cell at the potentials that favour it least, of those that the two crystals allow. A relaxation has settled once its forces are under 0.12 eV/Å and the next step promises under 0.03 eV, or once they are under 0.35 eV/Å and two steps have gained under 0.03 eV.", "check_against_measurements": {"summary": "This method failed its comparison with measurements on such contacts. Against 47 published barriers of cleanly laid contacts on III–V crystals, nearly all pure metals and two on an antimony-covered face, it was 0.30 eV off (root mean square), and 0.19 eV too low on average. The difference between two contacts on one crystal was 0.22 eV off, which is worse than the 0.17 eV of predicting none, though the difference between two semiconductors under one metal did beat that. These compounds, the ordered alloys and interface energies are unchecked. So these values are this method's, and aren't known to be a real contact's.", "properties": {}}, "notes": ["every interface is clean and at 0 K; the search lets the outer 3 to 4 Å of each crystal mix, which for a reactive metal can take up most or all of the contact, as that may be only 11 Å thick", "the search is short and can miss the lowest arrangement, and the barriers have no image lowering or band bending", "the k-mesh is shifted to leave out the zone's centre, so states at a band's very edge aren't sampled; a negative barrier means that the Fermi level lies in the band, and its size is rough", "VASP supplied the band edges' small steps from the k-mesh to the true extrema, and the spin–orbit shift", "the comparison with measurements above has no II–VI crystal; in a separate one, electron barriers on ZnS, ZnTe and CdTe were nearly 0.4 eV too low"], "caution": "Some of these results are doubtful; see the notes after them.", "electron_barrier_eV": 1.39, "hole_barrier_eV": 1.97, "hse06_band_gap_eV": 3.36, "interface_energy_J_per_m2": 0.56, "interface_energy_with_no_reservoir_J_per_m2": 1.5, "values_are": "means over the cells", "cells_without_a_result": 0, "barrier_standard_error_eV": 0.16, "barrier_standard_error_is": "from these cells' scatter", "chemical_potentials_against_the_elements_eV": {"Zn": -0.98, "S": -0.98, "Ta": -0.08, "Sn": -0.23}, "cells": [{"contact_face": "(110)", "contact_strains_percent": [1.8, 1.8], "area_angstrom2": 41.1, "formula": "S28Sn7Ta23Zn23", "electron_barrier_eV": 1.23, "hole_barrier_eV": 2.12, "interface_energy_J_per_m2": 0.51, "rough_electron_barriers_at_the_semiconductors_upper_and_lower_faces_from_the_field_in_its_middle_eV": [1.31, 1.16], "k_mesh": [6, 4, 1], "largest_force_eV_per_angstrom": 0.097, "relaxation_settled": true, "thickest_mixed_layer_angstrom": 0.3, "contact_atoms": 30, "contact_atoms_over_3.6_angstrom_from_the_semiconductors": 18, "structure_from_the_learned_potential": {"lattice_angstrom": [[0.0, 5.388, 0.0], [-7.62, 0.0, 0.0], [-2.925, -0.404, 38.796]], "species": ["Sn", "Sn", "Ta", "Ta", "Ta", "Ta", "S", "Ta", "S", "S", "S", "Zn", "S", "S", "Zn", "Zn", "Zn", "Zn", "S", "S", "S", "S", "Zn", "Zn", "S", "S", "Zn", "Zn", "S", "S", "Zn", "Zn", "S", "S", "Zn", "Zn", "S", "S", "Zn", "Zn", "S", "S", "Zn", "Zn", "S", "S", "Zn", "Zn", "S", "Zn", "S", "Zn", "S", "Zn", "S", "Zn", "S", "Sn", "S", "Ta", "Ta", "Ta", "Ta", "Ta", "Ta", "Sn", "Sn", "Ta", "Ta", "Ta", "Ta", "Ta", "Ta", "Sn", "Sn", "Ta", "Ta", "Ta", "Ta", "Ta", "Ta"], "cartesian_positions_angstrom": [[-6.262, 1.874, -16.415], [-2.421, 4.579, -16.377], [-5.142, 4.47, -15.513], [-3.518, 1.938, -15.276], [-0.674, 3.064, -14.69], [-0.286, 0.344, -14.556], [-5.268, 0.647, -13.681], [-3.034, 4.712, -13.501], [-2.118, 1.531, -13.253], [-0.6, 4.214, -12.502], [-3.983, 4.002, -11.393], [-2.096, 2.795, -11.186], [-5.703, 1.467, -9.687], [-1.887, 1.326, -9.485], [-3.914, 5.439, -9.549], [-7.486, 0.289, -9.142], [-5.669, 2.65, -7.706], [-1.946, 2.719, -7.586], [-3.819, 4.074, -7.643], [-7.611, 4.01, -7.615], [-5.715, 1.363, -5.736], [-1.903, 1.342, -5.713], [-3.822, 0.002, -5.712], [0.014, 0.001, -5.699], [-3.81, 4.041, -3.81], [0.0, 4.041, -3.81], [-1.905, 2.694, -3.81], [-5.715, 2.694, -3.81], [-1.905, 1.347, -1.905], [-5.715, 1.347, -1.905], [0.0, 0.0, -1.905], [-3.81, 0.0, -1.905], [0.0, 4.041, 0.0], [-3.81, 4.041, 0.0], [-5.715, 2.694, 0.0], [-1.905, 2.694, 0.0], [-5.715, 1.347, 1.905], [-1.905, 1.347, 1.905], [-3.81, 0.0, 1.905], [0.0, 0.0, 1.905], [-3.81, 4.041, 3.81], [0.0, 4.041, 3.81], [-1.905, 2.694, 3.81], [-5.715, 2.694, 3.81], [-1.916, 1.361, 5.749], [-5.707, 1.33, 5.694], [-0.024, 0.016, 5.693], [-3.789, -0.016, 5.732], [-0.054, 4.006, 7.568], [-5.702, 2.817, 7.485], [-3.764, 4.043, 7.673], [-1.931, 2.624, 7.721], [-5.695, 1.284, 9.211], [-7.598, 5.38, 9.402], [-1.866, 1.279, 9.678], [-3.774, 5.192, 9.741], [-6.668, 4.172, 11.287], [-5.25, 1.62, 11.58], [-1.909, 4.056, 11.986], [-2.248, 1.395, 12.225], [-4.402, 4.275, 12.324], [-7.438, 2.802, 13.261], [-7.369, 5.536, 13.284], [-4.325, 1.373, 14.19], [-2.584, 4.125, 14.334], [-1.573, 1.434, 15.189], [-5.432, 4.092, 15.073], [-6.359, 1.413, 15.974], [-0.587, 4.129, 16.019], [-3.499, 5.466, 16.929], [-3.499, 2.775, 16.939], [-0.577, 1.423, 17.919], [-6.336, 4.117, 17.903], [-5.383, 1.421, 18.794], [-1.571, 4.122, 18.797], [-2.557, 1.428, 19.656], [-4.415, 4.111, 19.69], [-7.273, 5.454, 20.669], [-7.25, 2.789, 20.644], [-4.455, 1.44, 21.607], [-2.54, 4.13, 21.608]]}, "structure_relaxed_in_r2scan": {"lattice_angstrom": [[0.0, 5.388, 0.0], [-7.62, 0.0, 0.0], [-2.926, -0.451, 38.795]], "species": ["Sn", "Sn", "Ta", "Ta", "Ta", "Ta", "S", "Ta", "S", "S", "S", "Zn", "S", "S", "Zn", "Zn", "Zn", "Zn", "S", "S", "S", "S", "Zn", "Zn", "S", "S", "Zn", "Zn", "S", "S", "Zn", "Zn", "S", "S", "Zn", "Zn", "S", "S", "Zn", "Zn", "S", "S", "Zn", "Zn", "S", "S", "Zn", "Zn", "S", "Zn", "S", "Zn", "S", "Zn", "S", "Zn", "S", "Sn", "S", "Ta", "Ta", "Ta", "Ta", "Ta", "Ta", "Sn", "Sn", "Ta", "Ta", "Ta", "Ta", "Ta", "Ta", "Sn", "Sn", "Ta", "Ta", "Ta", "Ta", "Ta", "Ta"], "cartesian_positions_angstrom": [[-6.267, 1.921, -16.445], [-2.42, 4.606, -16.392], [-5.132, 4.512, -15.514], [-3.515, 1.969, -15.295], [-0.64, 3.109, -14.704], [-0.266, 0.374, -14.578], [-5.237, 0.691, -13.689], [-3.058, 4.703, -13.5], [-2.118, 1.539, -13.275], [-0.625, 4.233, -12.515], [-4.002, 3.98, -11.377], [-2.13, 2.748, -11.21], [-5.707, 1.448, -9.671], [-1.896, 1.312, -9.476], [-3.916, 5.414, -9.555], [-7.498, 0.27, -9.155], [-5.669, 2.638, -7.707], [-1.95, 2.718, -7.59], [-3.823, 4.063, -7.628], [-7.612, 4.0, -7.611], [-5.718, 1.357, -5.728], [-1.904, 1.34, -5.71], [-3.824, 0.002, -5.713], [0.012, -0.004, -5.705], [-3.81, 4.041, -3.81], [0.0, 4.041, -3.81], [-1.905, 2.694, -3.81], [-5.715, 2.694, -3.81], [-1.905, 1.347, -1.905], [-5.715, 1.347, -1.905], [0.0, 0.0, -1.905], [-3.81, 0.0, -1.905], [0.0, 4.041, 0.0], [-3.81, 4.041, 0.0], [-5.715, 2.694, 0.0], [-1.905, 2.694, 0.0], [-5.715, 1.347, 1.905], [-1.905, 1.347, 1.905], [-3.81, 0.0, 1.905], [0.0, 0.0, 1.905], [-3.81, 4.041, 3.81], [0.0, 4.041, 3.81], [-1.905, 2.694, 3.81], [-5.715, 2.694, 3.81], [-1.915, 1.357, 5.741], [-5.711, 1.331, 5.684], [-0.024, 0.016, 5.7], [-3.792, -0.012, 5.743], [-0.056, 4.011, 7.569], [-5.709, 2.811, 7.492], [-3.774, 4.04, 7.674], [-1.939, 2.632, 7.71], [-5.71, 1.286, 9.205], [-7.612, 5.388, 9.417], [-1.888, 1.288, 9.651], [-3.807, 5.225, 9.728], [-6.681, 4.175, 11.299], [-5.248, 1.64, 11.615], [-1.962, 4.096, 11.949], [-2.242, 1.385, 12.22], [-4.445, 4.301, 12.352], [-7.404, 2.834, 13.295], [-7.286, 5.564, 13.324], [-4.293, 1.381, 14.208], [-2.572, 4.084, 14.319], [-1.564, 1.408, 15.168], [-5.392, 4.089, 15.124], [-6.34, 1.407, 15.96], [-0.575, 4.106, 16.003], [-3.464, 5.469, 16.958], [-3.454, 2.769, 16.933], [-0.586, 1.437, 17.908], [-6.36, 4.147, 17.934], [-5.381, 1.433, 18.764], [-1.563, 4.122, 18.789], [-2.562, 1.419, 19.647], [-4.385, 4.109, 19.665], [-7.27, 5.446, 20.639], [-7.261, 2.763, 20.594], [-4.473, 1.435, 21.567], [-2.531, 4.156, 21.617]]}}, {"contact_face": "(210)", "contact_strains_percent": [1.8, -3.4], "area_angstrom2": 61.6, "formula": "S44Sn10Ta30Zn37", "electron_barrier_eV": 1.55, "hole_barrier_eV": 1.81, "interface_energy_J_per_m2": 0.6, "rough_electron_barriers_at_the_semiconductors_upper_and_lower_faces_from_the_field_in_its_middle_eV": [1.36, 1.73], "k_mesh": [6, 2, 1], "largest_force_eV_per_angstrom": 0.127, "relaxation_settled": true, "thickest_mixed_layer_angstrom": 0.3, "contact_atoms": 40, "contact_atoms_over_3.6_angstrom_from_the_semiconductors": 21, "structure_from_the_learned_potential": {"lattice_angstrom": [[0.0, 5.388, 0.0], [-11.43, 0.0, 0.0], [-5.614, -2.644, 38.661]], "species": ["Ta", "Sn", "Ta", "Ta", "Ta", "Ta", "Ta", "Sn", "Ta", "Ta", "Ta", "Ta", "Ta", "Sn", "S", "S", "S", "Zn", "S", "S", "S", "S", "Zn", "Zn", "Zn", "Zn", "Zn", "Zn", "S", "S", "S", "S", "S", "S", "Zn", "Zn", "Zn", "S", "S", "S", "Zn", "Zn", "Zn", "S", "S", "S", "Zn", "Zn", "Zn", "S", "S", "S", "Zn", "Zn", "Zn", "S", "S", "S", "Zn", "Zn", "Zn", "S", "S", "S", "Zn", "Zn", "Zn", "S", "S", "S", "Zn", "Zn", "Zn", "S", "S", "S", "Zn", "Zn", "Zn", "Zn", "S", "Zn", "S", "Zn", "S", "Zn", "Zn", "Zn", "S", "S", "S", "S", "S", "S", "Ta", "S", "Sn", "Ta", "Ta", "Ta", "Ta", "Sn", "Ta", "Ta", "Sn", "Ta", "Ta", "Ta", "Ta", "Sn", "Ta", "Ta", "Sn", "Ta", "Ta", "Ta", "Ta", "Sn", "Ta", "Ta", "Sn"], "cartesian_positions_angstrom": [[-0.867, 2.359, -16.545], [-11.137, 5.054, -16.018], [-5.448, 3.768, -15.926], [-2.594, 5.099, -15.867], [-5.445, 1.015, -15.815], [-8.279, 5.076, -15.834], [-9.997, 2.369, -15.429], [-3.129, 2.454, -14.717], [-7.654, 2.029, -14.174], [-0.755, 3.661, -13.71], [-0.816, 0.989, -13.7], [-3.784, 5.18, -13.474], [-9.619, 5.037, -13.433], [-6.75, 4.585, -13.343], [-5.49, 1.459, -13.201], [-9.918, 2.229, -12.954], [-0.024, 4.94, -11.776], [-2.006, 2.269, -11.575], [-3.65, 4.006, -11.442], [-5.708, 1.378, -9.653], [-9.497, 1.462, -9.595], [-1.944, 1.34, -9.458], [-3.884, 5.399, -9.482], [-11.362, 0.192, -9.388], [-7.618, 0.338, -9.117], [-5.682, 2.637, -7.715], [-9.53, 2.69, -7.66], [-1.922, 2.735, -7.602], [-11.431, 4.054, -7.654], [-3.826, 4.042, -7.609], [-7.598, 4.018, -7.607], [-1.902, 1.352, -5.716], [-9.521, 1.355, -5.719], [-5.719, 1.362, -5.726], [-11.421, 0.001, -5.725], [-7.613, -0.002, -5.708], [-3.823, 0.011, -5.714], [-11.43, 4.041, -3.81], [-7.62, 4.041, -3.81], [-3.81, 4.041, -3.81], [-9.525, 2.694, -3.81], [-5.715, 2.694, -3.81], [-1.905, 2.694, -3.81], [-9.525, 1.347, -1.905], [-5.715, 1.347, -1.905], [-1.905, 1.347, -1.905], [-7.62, 0.0, -1.905], [-3.81, 0.0, -1.905], [-11.43, 0.0, -1.905], [-7.62, 4.041, 0.0], [-3.81, 4.041, 0.0], [-11.43, 4.041, 0.0], [-5.715, 2.694, 0.0], [-1.905, 2.694, 0.0], [-9.525, 2.694, 0.0], [-5.715, 1.347, 1.905], [-1.905, 1.347, 1.905], [-9.525, 1.347, 1.905], [-3.81, 0.0, 1.905], [-11.43, 0.0, 1.905], [-7.62, 0.0, 1.905], [-3.81, 4.041, 3.81], [-11.43, 4.041, 3.81], [-7.62, 4.041, 3.81], [-1.905, 2.694, 3.81], [-9.525, 2.694, 3.81], [-5.715, 2.694, 3.81], [-1.911, 1.35, 5.735], [-9.527, 1.339, 5.702], [-5.709, 1.341, 5.71], [-11.439, -0.001, 5.706], [-7.616, -0.003, 5.714], [-3.807, -0.014, 5.72], [-0.009, 4.046, 7.628], [-7.61, 4.048, 7.635], [-3.816, 4.045, 7.654], [-9.512, 2.715, 7.572], [-5.72, 2.675, 7.608], [-1.917, 2.696, 7.638], [-11.405, 5.466, 9.471], [-9.505, 1.368, 9.468], [-3.793, 5.36, 9.602], [-5.739, 1.268, 9.507], [-7.677, 5.313, 9.618], [-1.909, 1.364, 9.587], [-5.778, 2.935, 11.026], [-9.52, 2.746, 11.301], [-1.869, 2.874, 11.328], [-11.387, 4.21, 11.415], [-3.852, 4.02, 11.491], [-7.665, 4.027, 11.549], [-9.848, 1.324, 13.18], [-3.52, 1.295, 13.541], [-1.11, 2.784, 13.838], [0.008, 4.978, 13.869], [-6.622, 0.704, 14.001], [-4.353, 4.589, 14.341], [-8.928, 5.259, 14.939], [-10.542, 2.504, 15.32], [-4.815, 2.087, 15.481], [-2.01, 1.057, 15.543], [-7.74, 2.702, 15.598], [-1.95, 3.799, 15.872], [-6.61, 5.223, 16.326], [-11.1, 5.23, 16.779], [-4.238, 5.071, 17.331], [-8.802, 1.154, 17.884], [-6.009, 2.423, 17.92], [-8.87, 3.852, 18.005], [-3.129, 2.353, 17.996], [-0.189, 2.504, 17.91], [-1.956, 5.084, 18.59], [-6.528, 5.126, 19.197], [-11.059, 5.152, 19.729], [-4.191, 1.064, 20.358], [-1.387, 2.416, 20.375], [-4.191, 3.752, 20.355], [-9.938, 2.461, 20.371], [-7.067, 2.435, 20.346], [-8.828, 5.152, 21.002], [-1.876, 5.115, 21.544]]}, "structure_relaxed_in_r2scan": {"lattice_angstrom": [[0.0, 5.388, 0.0], [-11.43, 0.0, 0.0], [-5.431, -2.38, 38.791]], "species": ["Ta", "Sn", "Ta", "Ta", "Ta", "Ta", "Ta", "Sn", "Ta", "Ta", "Ta", "Ta", "Ta", "Sn", "S", "S", "S", "Zn", "S", "S", "S", "S", "Zn", "Zn", "Zn", "Zn", "Zn", "Zn", "S", "S", "S", "S", "S", "S", "Zn", "Zn", "Zn", "S", "S", "S", "Zn", "Zn", "Zn", "S", "S", "S", "Zn", "Zn", "Zn", "S", "S", "S", "Zn", "Zn", "Zn", "S", "S", "S", "Zn", "Zn", "Zn", "S", "S", "S", "Zn", "Zn", "Zn", "S", "S", "S", "Zn", "Zn", "Zn", "S", "S", "S", "Zn", "Zn", "Zn", "Zn", "S", "Zn", "S", "Zn", "S", "Zn", "Zn", "Zn", "S", "S", "S", "S", "S", "S", "Ta", "S", "Sn", "Ta", "Ta", "Ta", "Ta", "Sn", "Ta", "Ta", "Sn", "Ta", "Ta", "Ta", "Ta", "Sn", "Ta", "Ta", "Sn", "Ta", "Ta", "Ta", "Ta", "Sn", "Ta", "Ta", "Sn"], "cartesian_positions_angstrom": [[-1.053, 2.163, -16.647], [-11.362, 4.871, -15.996], [-5.638, 3.56, -15.808], [-2.846, 4.927, -15.81], [-5.671, 0.815, -15.961], [-8.499, 4.916, -15.859], [-10.206, 2.186, -15.46], [-3.212, 2.264, -14.863], [-7.946, 2.105, -14.164], [-1.048, 3.593, -13.629], [-1.023, 0.94, -13.67], [-4.086, 5.221, -13.452], [-9.8, 4.903, -13.445], [-6.966, 4.75, -13.342], [-5.591, 1.863, -13.637], [-10.16, 2.202, -12.986], [-0.166, 4.915, -11.758], [-2.069, 2.197, -11.479], [-3.563, 4.052, -11.495], [-5.724, 1.395, -9.683], [-9.508, 1.449, -9.614], [-1.963, 1.334, -9.38], [-3.908, 5.407, -9.49], [-11.376, 0.181, -9.373], [-7.619, 0.335, -9.117], [-5.699, 2.627, -7.727], [-9.542, 2.677, -7.67], [-1.939, 2.76, -7.56], [-11.433, 4.05, -7.632], [-3.853, 4.043, -7.612], [-7.615, 4.013, -7.612], [-1.913, 1.346, -5.701], [-9.522, 1.354, -5.72], [-5.731, 1.362, -5.73], [-11.423, 0.009, -5.715], [-7.619, -0.009, -5.709], [-3.839, 0.013, -5.713], [-11.43, 4.041, -3.81], [-7.62, 4.041, -3.81], [-3.81, 4.041, -3.81], [-9.525, 2.694, -3.81], [-5.715, 2.694, -3.81], [-1.905, 2.694, -3.81], [-9.525, 1.347, -1.905], [-5.715, 1.347, -1.905], [-1.905, 1.347, -1.905], [-7.62, 0.0, -1.905], [-3.81, 0.0, -1.905], [-11.43, 0.0, -1.905], [-7.62, 4.041, 0.0], [-3.81, 4.041, 0.0], [-11.43, 4.041, 0.0], [-5.715, 2.694, 0.0], [-1.905, 2.694, 0.0], [-9.525, 2.694, 0.0], [-5.715, 1.347, 1.905], [-1.905, 1.347, 1.905], [-9.525, 1.347, 1.905], [-3.81, 0.0, 1.905], [-11.43, 0.0, 1.905], [-7.62, 0.0, 1.905], [-3.81, 4.041, 3.81], [-11.43, 4.041, 3.81], [-7.62, 4.041, 3.81], [-1.905, 2.694, 3.81], [-9.525, 2.694, 3.81], [-5.715, 2.694, 3.81], [-1.904, 1.348, 5.724], [-9.524, 1.344, 5.713], [-5.713, 1.341, 5.708], [-11.43, -0.004, 5.716], [-7.618, -0.006, 5.722], [-3.808, -0.006, 5.715], [0.003, 4.046, 7.636], [-7.612, 4.051, 7.642], [-3.816, 4.042, 7.623], [-9.505, 2.708, 7.597], [-5.723, 2.679, 7.604], [-1.911, 2.704, 7.617], [-11.387, 5.455, 9.498], [-9.498, 1.376, 9.509], [-3.797, 5.38, 9.558], [-5.742, 1.282, 9.499], [-7.666, 5.315, 9.636], [-1.894, 1.351, 9.544], [-5.762, 2.946, 11.039], [-9.495, 2.758, 11.373], [-1.897, 2.917, 11.223], [-11.405, 4.184, 11.447], [-3.835, 4.048, 11.432], [-7.638, 4.055, 11.582], [-9.923, 1.321, 13.249], [-3.597, 1.265, 13.636], [-1.161, 2.805, 13.908], [-0.044, 4.964, 13.926], [-6.785, 0.883, 14.104], [-4.378, 4.586, 14.549], [-8.964, 5.281, 15.027], [-10.58, 2.516, 15.369], [-4.808, 2.106, 15.602], [-2.048, 1.126, 15.661], [-7.768, 2.712, 15.715], [-1.954, 3.836, 15.961], [-6.636, 5.22, 16.378], [-11.107, 5.249, 16.874], [-4.262, 5.193, 17.464], [-8.829, 1.195, 18.003], [-6.036, 2.508, 18.02], [-8.892, 3.878, 18.13], [-3.152, 2.466, 18.129], [-0.227, 2.522, 18.004], [-1.982, 5.182, 18.68], [-6.546, 5.198, 19.271], [-11.082, 5.161, 19.84], [-4.241, 1.155, 20.458], [-1.387, 2.536, 20.498], [-4.244, 3.841, 20.49], [-9.96, 2.451, 20.484], [-7.099, 2.511, 20.464], [-8.846, 5.167, 21.064], [-1.92, 5.229, 21.639]]}}], "notes_on_the_results": {"notes": ["in cells 1 and 2 the two interfaces together are rich in the semiconductor's anions, as the search could choose among a face's endings and add atoms; a real contact with fewer to draw on could have another barrier", "the search could add or remove atoms at the chemical potentials given, as if from a reservoir, and the interface energy includes what that gained; had the two crystals been their only source, with pure elements left over, the same cells would give 1.50 J/m², or less if those elements reacted in turn", "the calculated gap is 0.2 to 0.4 eV narrower than the measured one"]}, "run_times": ["structure search with the learned potential PET-MAD, 4 runs (81 to 181 atoms): 459 to 970 s each on 16 vCPUs (AMD EPYC, Intel Xeon).", "r²SCAN relaxation in our DFT code, 2 runs (81 to 121 atoms): 148 to 779 s each on 16 vCPUs (AMD EPYC).", "r²SCAN single point in our DFT code (81 atoms): 472 s on 16 vCPUs (Intel Xeon).", "r²SCAN single point in our DFT code (121 atoms): 148 s on 16 vCPUs (AMD EPYC)."]}